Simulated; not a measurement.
{"formula": "URhSi", "space_group": "Pnma", "property": "altermagnetism and spin splitting", "method": {"name": "r²SCAN", "program": "The DFT code and BoltzTraP2 26.3.1", "known_error": "Its classing of a given order agreed with a second analysis for all 137 antiferromagnets in our tests, and r²SCAN overstated the largest splitting by 40% in the one metal that we set against photoemission (Yang et al., arXiv:2405.12575)."}, "notes": ["These values belong to the calculated collinear order, which may well not be the real one, and another order would have others.", "A mean splitting is over a k-mesh with points where symmetry allows no splitting, which in our tests made it typically 5% too low, and can hide most of a small one.", "The remaining notes are on the crystal's structure and ground state.", "A partly filled 5f shell has several states in r²SCAN, and a calculation can end in one that is up to 0.1 eV per atom above the lowest, with another gap and another ranking of the magnetic orders. In our tests, r²SCAN's volumes for metals with moments on uranium ran from 4% too small to 7% too large.", "The moments on uranium are the spins alone, without the orbital moment, which opposes the spin and is usually as large or larger. The real moments on uranium, and their order, may be quite different, and in many such metals they vanish.", "DFT can miss strong correlation in the 5f bands of uranium, so the real states at the Fermi level may be quite different.", "r²SCAN can give a metal moments that are too large, or that the real one lacks, and can choose the wrong order."], "structure": {"cell": {"a": 7.245, "b": 4.231, "c": 7.071}, "sites": [["U", "4c", -0.0092, 0.25, 0.1715], ["Rh", "4c", 0.1352, 0.25, 0.5731], ["Si", "4c", 0.296, 0.25, 0.8911]], "relaxed_in": "r²SCAN", "starting_structure": "a calculated one from the Materials Project"}, "values": {"is_altermagnet": true, "largest_spin_moment_within_a_sphere_μB": 2.23, "wave_type": "d", "mean_splitting_in_the_top_1_eV_of_filled_states_eV": 0.03, "mean_splitting_in_the_bottom_1_eV_of_empty_states_eV": 0.05, "largest_splitting_in_those_filled_states_eV": 0.305, "largest_spin_polarisation_of_a_current_percent": 10, "is_clearly_below_other_sorts_of_order": false, "best_other_order_less_best_altermagnet_meV_per_magnetic_atom": -0.4}, "measured": ["Measured: ordered moment 0.5 μB (for U)."], "ground_state": {"method": "r²SCAN", "program": "dft", "energy_above_hull_meV_per_atom": 15, "magnetic_order": "antiferromagnetic"}, "notes_on_the_results": {"notes": ["In the calculated order, spins are parallel out to 3.22 Å, and opposed in all of the U–U pairs at 3.79 Å and in none at 4.23 Å. The real crystal's pattern can be another.", "It is an altermagnet, of d-wave type. No translation or inversion takes one spin's atoms to the other's, but a twofold screw rotation does. So the two spins' bands are split, with a sign that changes across two surfaces through Γ. Of the orders that were searched, the best that isn't an altermagnet lies 15 meV per U higher. That compares the best order of each sort on the structure and k-points of the search's rougher runs, and so leaves out what each gains by relaxing. An order that alternates from cell to cell is no altermagnet. For each of the 7 distinct ways to double the cell, the one that is most like this order was also run, with no atom moved from this order's own relaxed structure. The lowest of those, which alternates across the (101) planes, lies within 4 meV per U of it, which is too close to rank. The energy that is given for the best other order counts the lowest of the doubled cells too.", "The splittings leave out spin–orbit coupling, and are between each band and the same band of the other spin at its k-point. The largest splitting found in the top 1 eV of the filled states is 0.30 eV, between −0.02 and +0.28 eV from the Fermi level, at a point near k = (0.36, 0.45, 0.21). Bands are paired in order of energy, which understates a splitting where they cross. By BoltzTraP2, at 300 K and with one relaxation time for both spins, a current is polarised by up to 10%, one way roughly along [1 0 1] and the other way roughly along [1 0 −1]. Here k is in the reciprocal axes of the conventional cell."]}, "run_times": {"this_property": ["BoltzTraP2, band interpolation and Boltzmann transport for one spin (12 atoms, 10 bands, 275 irreducible k-points): 3 s on 16 vCPUs (AMD EPYC).", "r²SCAN single point, 8 runs (spin-polarised): from 56 s (12 atoms, 192 k-points) to 3.4 min (24 atoms, 96 k-points) on 16 vCPUs (AMD EPYC), summing to 15 min.", "Together these used 4.1 vCPU-hours."]}}